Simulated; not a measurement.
{"formula": "MgCd2RuO6", "space_group": "P2_1/c", "property": "Mössbauer parameters", "of": {"nucleus": "99Ru"}, "method": {"name": "r²SCAN", "program": "dft", "known_error": "In our tests its isomer shifts missed 11 measured ones by 0.06 mm/s on average, of a range of 1.9."}, "notes": ["The parameters are for atoms at rest. Velocities are for the γ ray of 89.4 keV. The coupling is eQVzz, for the excited level's tabulated quadrupole moment Q of +231 mb (Stone, IAEA, INDC(NDS)-0833, 2021).", "The hyperfine field rests on the calculated magnetic order, leaves out its orbital and dipolar parts, which can be as large, and isn't given as a value. In our tests on two oxides, with parallel spins, it was 0.9 and 2.9 times the measured one.", "The isomer shift is against Ru metal, from the density at the nucleus by a straight line that is fitted to the measured shifts of 11 sites. Four of those are complex ions, which we calculated in salts of our own choice. We haven't compared this nucleus's calculated couplings with measured ones.", "The gradients are those of the magnetic state, whose order, uneven filling of the orbitals or slight distortion can give a site a gradient or an asymmetry that the structure's symmetry forbids.", "The gradient at Ru depends on how its open d shell is filled, which spin–orbit coupling, left out here, can change. In our tests on four salts of Fe with nearly degenerate d orbitals, the splittings were mostly 1.6 to 3 times too large.", "The remaining notes are on the crystal's structure and ground state.", "Without a U, r²SCAN can turn an insulating oxide or halide with moments into a metal.", "r²SCAN can give a metal moments that are too large, or that the real one lacks, and can choose the wrong order."], "caution": "The crystal's structure or ground state is in some doubt; see the notes after the results.", "values": {"sites": {"Ru": {"isomer_shift_mm_per_s": 0.29, "quadrupole_coupling_mm_per_s": 0.15, "Vzz_1e21_V_per_m2": 1.88, "asymmetry": 0.2, "Vzz_axis": "at 85° to its shortest bond (to O)", "contact_hyperfine_field_T": null}}}, "structure": {"cell": {"a": 5.344, "b": 5.454, "c": 9.333, "beta": 124.68}, "sites": [["Mg", "2a", 0, 0, 0], ["Cd", "4e", 0.2583, 0.0465, 0.7501], ["Ru", "2d", 0.5, 0, 0.5], ["O", "4e", 0.1614, 0.0385, 0.2597], ["O", "4e", 0.2552, 0.6885, 0.0486], ["O", "4e", 0.3719, 0.208, 0.0552]], "relaxed_in": "r²SCAN", "starting_structure": "a calculated one from the Alexandria database"}, "ground_state": {"method": "r²SCAN", "program": "dft", "energy_above_hull_meV_per_atom": 42, "magnetic_order": "ferromagnetic"}, "notes_on_the_results": {"notes": ["At Ru the calculation gives a contact hyperfine field of −36.4 T, counted as positive along the crystal's net spin moment.", "By Löwdin's projections, Ru's d orbitals hold 5.89 electrons, and dxy + dx²−y² − (dxz + dyz)/2 − dz² is 0.00, with z along the axis of Vzz. These counts move charge from anions to cations, so they compare only between sites with like neighbours, and to about 0.03 electron. A positive imbalance makes Vzz more positive, but uneven p orbitals, which aren't counted, often outweigh it.", "The remaining notes are on the crystal's structure and ground state.", "The ground state leaves out spin–orbit coupling, which is strong on Ru, and can change or remove the moments, and with them the order and any gap."]}, "run_times": {"this_property": ["r²SCAN single point with electric field gradients, 2 runs (20 atoms, spin-polarised): 54 s (392 k-points) and 1.8 min (840 k-points) on 16 vCPUs (Intel Xeon).", "r²SCAN single point (20 atoms, 576 k-points, spin-polarised): 2.1 min on 16 vCPUs (Intel Xeon).", "Together these used 76 vCPU-minutes."]}}